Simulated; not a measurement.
{"formula": "PtSO4", "space_group": "Cc", "property": "refractive index and optical absorption", "method": {"name": "r²SCAN+rVV10 by independent particles, moved to HSE06's gap, without excitons, local fields, phonons or spin–orbit coupling", "program": "dft", "known_error": "In our tests on 54 crystals with direct gaps over 1.2 eV, it missed the refractive index measured below the gap by 3% on average, while Abbe numbers were about a quarter too high, and absorption near the edge was often only half the measured."}, "notes": ["Local fields would lower the index and the absorption most for light polarised perpendicular to its layers. In our tests on four layered semiconductors, that index less the one within the layers was 0.2 to 0.6 too high, so a large birefringence may be half the real one, and a small one many times too small or of the wrong sign. If p, d or f levels of Pt form a band edge, spin–orbit coupling mixes them, which can brighten a weak or forbidden transition, though not one that parity forbids, and can shrink the spread between polarisations.", "If this gap lies between the filled and the empty d levels of Pt, excitations within that shell can absorb light far below it.", "The onsets share the error of HSE06's gap. We have no test on such crystals, and in our tests on nine compounds of Pd, Pt or Ir without moments, none an oxide, fluoride or chloride, HSE06 missed the measured gap by 0.3 eV on average, either way.", "The remaining notes are on the crystal's structure and ground state.", "In our tests on compounds of Rh, Ir, Pd, Pt or Au with oxygen or a halogen, the gap in r²SCAN+rVV10 was typically 30 to 50% narrower than HSE06's, which may itself be too wide.", "With spin–orbit coupling a gap in r²SCAN+rVV10 is usually too narrow, so it needn't be nearer the real one than the gap without."], "caution": "Some of these results are doubtful; see the notes after them.", "structure": {"cell": {"a": 8.634, "b": 8.635, "c": 9.067, "beta": 103.35}, "sites": [["Pt", "4a", 0, 0.0577, 0], ["Pt", "4a", 0.0404, 0.4396, 0.6744], ["S", "4a", 0.2702, 0.1902, 0.5872], ["S", "4a", 0.2702, 0.3099, 0.0872], ["O", "4a", 0.119, 0.2548, 0.9877], ["O", "4a", 0.1663, 0.2422, 0.6871], ["O", "4a", 0.1924, 0.0658, 0.4821], ["O", "4a", 0.2409, 0.4381, 0.1863], ["O", "4a", 0.3008, 0.3175, 0.4879], ["O", "4a", 0.3495, 0.1861, 0.1915], ["O", "4a", 0.3702, 0.362, 0.9834], ["O", "4a", 0.4191, 0.1351, 0.6914]], "relaxed_in": "r²SCAN+rVV10", "starting_structure": "a calculated one from the Open Quantum Materials Database"}, "values": {"refractive_index_at_long_wavelengths": 1.87, "electronic_permittivity": 3.48, "refractive_index_at_589_nm": 1.91, "refractive_index_at_589_nm_by_polarisation": {"perpendicular to the ab plane": 1.77, "along a": 1.97, "along b": 1.97}, "birefringence_at_long_wavelengths": 0.173, "birefringence_at_589_nm": 0.199, "abbe_number": 29, "onset_of_direct_absorption_at_1_per_μm_eV": 3.9, "onset_above_band_gap_eV": 0.29, "onset_of_direct_absorption_at_10_per_μm_eV": 4.38, "direct_absorption_at_589_nm_per_μm": 0, "efficiency_of_an_ideal_solar_cell_0.5_μm_thick_by_direct_absorption_percent": 0.2}, "ground_state": {"method": "r²SCAN+rVV10", "program": "dft", "energy_above_hull_meV_per_atom": 45, "magnetic_order": "none"}, "notes_on_the_results": {"notes": ["Every transition is moved up by 1.46 eV, which makes the least direct gap 3.73 eV, as in HSE06. The band gap in HSE06 is 3.61 eV, and without phonons nothing is absorbed between the two.", "The transition across r²SCAN+rVV10's least direct gap, at Γ, is weak: its Kane energy 2|p|²/m is 0.01 eV, as a mean over polarisations. That is summed over the 2 transitions within about 0.03 eV of the lowest. The first transition at that point whose mean Kane energy is 1 eV or more lies 2.59 eV higher.", "Some polarisation reaches 1 per μm at 3.86 eV, and at 4.12 eV all of them do, a spread of 0.26 eV. The first polarisation lies along a and the last perpendicular to the ab plane, 90° apart.", "Up to 11 eV, the mean ε₂, smoothed by 0.1 eV, has peaks of 2.2 at 4.7 eV, 2.9 at 7.0 eV, 4.3 at 8.3 eV and 3.1 at 10.2 eV.", "Spin–orbit coupling, which is left out, narrows the least direct gap by 0.18 eV, and may move the onsets by as much.", "The remaining notes are on the crystal's structure and ground state.", "The crystal lies 45 meV per atom above another structure of this formula, one from OQMD in space group P4_2/m."]}, "run_times": {"this_property": ["HSE06 single point with band energies (24 atoms, 45 k-points, bands at 6 k-points): 67 s on 16 vCPUs (Intel Xeon).", "r²SCAN+rVV10 single point with independent-particle optics (24 atoms, 48 k-points, 187 bands, k·p interpolation between the k-points): 33 s on 16 vCPUs (AMD EPYC).", "r²SCAN+rVV10 single point with independent-particle optics (24 atoms, 48 k-points, 1 k-point for the optics, 55 empty bands): 41 s on 16 vCPUs (Intel Xeon).", "Together these used 38 vCPU-minutes."]}}